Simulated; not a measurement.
{"formula": "CsH2F3", "space_group": "P2_12_12_1", "property": "infrared spectrum", "method": {"name": "r²SCAN, from the harmonic vibrations at Γ and the Born charges", "program": "dft", "known_error": "In our tests of r²SCAN on 200 measured infrared and Raman lines of 41 crystals, half of the frequencies were within 1.6% and nine in ten within 7%, soft ones worst, but no intensity was compared with a measurement."}, "notes": ["By symmetry, the optical modes are 36A, seen in Raman spectra alone; and 35B1 + 35B2 + 35B3, seen in both Raman and infrared spectra.", "Only a few kinds of bond are examined in naming a mode's motion, so it may also stretch others.", "The lines are at their harmonic, transverse frequencies. Stability away from Γ wasn't calculated. Intensities are areas, averaged over directions and for a mole of the formula as it's written. A relative one has the largest as 100, and is null where symmetry forbids the line. Brackets give the direction of the field that is absorbed. Only the main shares of the kinetic energy are given.", "The remaining notes are on the crystal's structure and ground state.", "The gap of a halide in r²SCAN is typically 25 to 35% too narrow, by our tests."], "caution": "Some of these results are doubtful; see the notes after them.", "values": {"infrared_active_lines": 105, "strongest_line_cm-1": 2262, "its_intensity_km_per_mol": 2117, "total_intensity_km_per_mol": 7651, "highest_polar_longitudinal_frequency_cm-1": 2725, "lines": [{"frequency_cm-1": 21, "symmetry": "A", "relative_intensity": null, "raman_active": true, "kinetic_energy": "Cs 66%, F 34%"}, {"frequency_cm-1": 25, "symmetry": "B1 (∥ c)", "relative_intensity": 0, "raman_active": true, "kinetic_energy": "Cs 66%, F 33%"}, {"frequency_cm-1": 26, "symmetry": "B2 (∥ b)", "relative_intensity": 0, "raman_active": true, "kinetic_energy": "Cs 72%, F 28%"}, {"frequency_cm-1": 27, "symmetry": "A", "relative_intensity": null, "raman_active": true, "kinetic_energy": "Cs 73%, F 26%"}, {"frequency_cm-1": 28, "symmetry": "B1 (∥ c)", "relative_intensity": 0, "raman_active": true, "kinetic_energy": "Cs 70%, F 29%"}, {"frequency_cm-1": 29, "symmetry": "B3 (∥ a)", "relative_intensity": 0, "raman_active": true, "kinetic_energy": "Cs 68%, F 31%"}, {"frequency_cm-1": 31, "symmetry": "A", "relative_intensity": null, "raman_active": true, "kinetic_energy": "Cs 73%, F 26%"}, {"frequency_cm-1": 34, "symmetry": "B2 (∥ b)", "relative_intensity": 0, "raman_active": true, "kinetic_energy": "Cs 67%, F 33%"}, {"frequency_cm-1": 37, "symmetry": "A", "relative_intensity": null, "raman_active": true, "kinetic_energy": "Cs 78%, F 22%"}, {"frequency_cm-1": 38, "symmetry": "A", "relative_intensity": null, "raman_active": true, "kinetic_energy": "Cs 61%, F 37%"}, {"frequency_cm-1": 39, "symmetry": "B1 (∥ c)", "relative_intensity": 0, "raman_active": true, "kinetic_energy": "Cs 69%, F 31%"}, {"frequency_cm-1": 40, "symmetry": "B2 (∥ b)", "relative_intensity": 0, "raman_active": true, "kinetic_energy": "Cs 72%, F 27%"}, {"frequency_cm-1": 40, "symmetry": "B3 (∥ a)", "relative_intensity": 0, "raman_active": true, "kinetic_energy": "Cs 60%, F 39%"}, {"frequency_cm-1": 44, "symmetry": "B3 (∥ a)", "relative_intensity": 0, "raman_active": true, "kinetic_energy": "Cs 68%, F 31%"}, {"frequency_cm-1": 45, "symmetry": "B2 (∥ b)", "relative_intensity": 0, "raman_active": true, "kinetic_energy": "Cs 77%, F 23%"}, {"frequency_cm-1": 47, "symmetry": "B1 (∥ c)", "relative_intensity": 0, "raman_active": true, "kinetic_energy": "Cs 64%, F 35%"}, {"frequency_cm-1": 48, "symmetry": "A", "relative_intensity": null, "raman_active": true, "kinetic_energy": "Cs 88%"}, {"frequency_cm-1": 51, "symmetry": "B3 (∥ a)", "relative_intensity": 0, "raman_active": true, "kinetic_energy": "Cs 69%, F 30%"}, {"frequency_cm-1": 51, "symmetry": "B3 (∥ a)", "relative_intensity": 0, "raman_active": true, "kinetic_energy": "Cs 83%, F 16%"}, {"frequency_cm-1": 51, "symmetry": "B2 (∥ b)", "relative_intensity": 0, "raman_active": true, "kinetic_energy": "Cs 83%, F 17%"}, {"frequency_cm-1": 62, "symmetry": "B1 (∥ c)", "relative_intensity": 0, "raman_active": true, "kinetic_energy": "Cs 69%, F 30%"}, {"frequency_cm-1": 65, "symmetry": "B2 (∥ b)", "relative_intensity": 0, "raman_active": true, "kinetic_energy": "F 87%"}, {"frequency_cm-1": 65, "symmetry": "A", "relative_intensity": null, "raman_active": true, "kinetic_energy": "F 92%"}, {"frequency_cm-1": 67, "symmetry": "B3 (∥ a)", "relative_intensity": 0, "raman_active": true, "kinetic_energy": "F 78%, Cs 21%"}, {"frequency_cm-1": 67, "symmetry": "A", "relative_intensity": null, "raman_active": true, "kinetic_energy": "F 78%, Cs 20%"}, {"frequency_cm-1": 68, "symmetry": "B1 (∥ c)", "relative_intensity": 0, "raman_active": true, "kinetic_energy": "F 84%"}, {"frequency_cm-1": 70, "symmetry": "B3 (∥ a)", "relative_intensity": 0, "raman_active": true, "kinetic_energy": "F 77%, Cs 22%"}, {"frequency_cm-1": 71, "symmetry": "B1 (∥ c)", "relative_intensity": 0, "raman_active": true, "kinetic_energy": "F 74%, Cs 25%"}, {"frequency_cm-1": 71, "symmetry": "A", "relative_intensity": null, "raman_active": true, "kinetic_energy": "F 83%, Cs 15%"}, {"frequency_cm-1": 72, "symmetry": "B2 (∥ b)", "relative_intensity": 0, "raman_active": true, "kinetic_energy": "F 89%"}, {"frequency_cm-1": 73, "symmetry": "B3 (∥ a)", "relative_intensity": 0, "raman_active": true, "kinetic_energy": "F 80%, Cs 18%"}, {"frequency_cm-1": 74, "symmetry": "B2 (∥ b)", "relative_intensity": 0, "raman_active": true, "kinetic_energy": "F 74%, Cs 25%"}, {"frequency_cm-1": 76, "symmetry": "B1 (∥ c)", "relative_intensity": 0, "raman_active": true, "kinetic_energy": "F 88%", "motion": "shifts HF groups"}, {"frequency_cm-1": 77, "symmetry": "A", "relative_intensity": null, "raman_active": true, "kinetic_energy": "F 89%", "motion": "shifts HF groups"}, {"frequency_cm-1": 79, "symmetry": "B3 (∥ a)", "relative_intensity": 0, "raman_active": true, "kinetic_energy": "F 91%", "motion": "shifts HF groups"}, {"frequency_cm-1": 79, "symmetry": "B1 (∥ c)", "relative_intensity": 0, "raman_active": true, "kinetic_energy": "F 66%, Cs 33%"}, {"frequency_cm-1": 80, "symmetry": "B2 (∥ b)", "relative_intensity": 0, "raman_active": true, "kinetic_energy": "F 91%", "motion": "shifts HF groups"}, {"frequency_cm-1": 85, "symmetry": "B3 (∥ a)", "relative_intensity": 0, "raman_active": true, "kinetic_energy": "F 75%, Cs 24%", "motion": "shifts HF groups"}, {"frequency_cm-1": 87, "symmetry": "B1 (∥ c)", "relative_intensity": 0, "raman_active": true, "kinetic_energy": "F 86%", "motion": "shifts HF groups"}, {"frequency_cm-1": 88, "symmetry": "B2 (∥ b)", "relative_intensity": 0, "raman_active": true, "kinetic_energy": "F 87%", "motion": "shifts HF groups"}, {"frequency_cm-1": 89, "symmetry": "A", "relative_intensity": null, "raman_active": true, "kinetic_energy": "F 88%", "motion": "shifts HF groups"}, {"frequency_cm-1": 91, "symmetry": "A", "relative_intensity": null, "raman_active": true, "kinetic_energy": "F 81%, Cs 18%", "motion": "shifts HF groups"}, {"frequency_cm-1": 91, "symmetry": "B1 (∥ c)", "relative_intensity": 0, "raman_active": true, "kinetic_energy": "F 89%", "motion": "shifts HF groups"}, {"frequency_cm-1": 92, "symmetry": "B3 (∥ a)", "relative_intensity": 0, "raman_active": true, "kinetic_energy": "F 92%", "motion": "shifts HF groups"}, {"frequency_cm-1": 93, "symmetry": "A", "relative_intensity": null, "raman_active": true, "kinetic_energy": "F 87%", "motion": "shifts HF groups"}, {"frequency_cm-1": 95, "symmetry": "B2 (∥ b)", "relative_intensity": 0, "raman_active": true, "kinetic_energy": "F 91%", "motion": "shifts HF groups"}, {"frequency_cm-1": 97, "symmetry": "B3 (∥ a)", "relative_intensity": 0, "raman_active": true, "kinetic_energy": "F 87%", "motion": "shifts HF groups"}, {"frequency_cm-1": 97, "symmetry": "A", "relative_intensity": null, "raman_active": true, "kinetic_energy": "F 94%", "motion": "shifts HF groups"}, {"frequency_cm-1": 98, "symmetry": "B1 (∥ c)", "relative_intensity": 0, "raman_active": true, "kinetic_energy": "F 77%, Cs 22%"}, {"frequency_cm-1": 99, "symmetry": "B2 (∥ b)", "relative_intensity": 0, "raman_active": true, "kinetic_energy": "F 81%, Cs 18%"}, {"frequency_cm-1": 102, "symmetry": "B3 (∥ a)", "relative_intensity": 0, "raman_active": true, "kinetic_energy": "F 93%", "motion": "shifts HF groups"}, {"frequency_cm-1": 106, "symmetry": "B1 (∥ c)", "relative_intensity": 1, "raman_active": true, "kinetic_energy": "F 73%, Cs 25%"}, {"frequency_cm-1": 106, "symmetry": "B2 (∥ b)", "relative_intensity": 0, "raman_active": true, "kinetic_energy": "F 80%, Cs 18%", "motion": "shifts HF groups"}, {"frequency_cm-1": 107, "symmetry": "B1 (∥ c)", "relative_intensity": 0, "raman_active": true, "kinetic_energy": "F 88%", "motion": "shifts HF groups"}, {"frequency_cm-1": 109, "symmetry": "A", "relative_intensity": null, "raman_active": true, "kinetic_energy": "F 80%, Cs 17%"}, {"frequency_cm-1": 110, "symmetry": "B3 (∥ a)", "relative_intensity": 0, "raman_active": true, "kinetic_energy": "F 89%", "motion": "shifts HF groups"}, {"frequency_cm-1": 110, "symmetry": "B3 (∥ a)", "relative_intensity": 0, "raman_active": true, "kinetic_energy": "F 82%, Cs 16%"}, {"frequency_cm-1": 110, "symmetry": "B2 (∥ b)", "relative_intensity": 0, "raman_active": true, "kinetic_energy": "F 89%", "motion": "shifts HF groups"}, {"frequency_cm-1": 111, "symmetry": "A", "relative_intensity": null, "raman_active": true, "kinetic_energy": "F 86%", "motion": "shifts HF groups"}, {"frequency_cm-1": 115, "symmetry": "A", "relative_intensity": null, "raman_active": true, "kinetic_energy": "F 89%", "motion": "shifts HF groups"}, {"frequency_cm-1": 115, "symmetry": "B1 (∥ c)", "relative_intensity": 0, "raman_active": true, "kinetic_energy": "F 94%", "motion": "shifts HF groups"}, {"frequency_cm-1": 116, "symmetry": "B2 (∥ b)", "relative_intensity": 0, "raman_active": true, "kinetic_energy": "F 90%", "motion": "shifts HF groups"}, {"frequency_cm-1": 117, "symmetry": "B1 (∥ c)", "relative_intensity": 0, "raman_active": true, "kinetic_energy": "F 90%"}, {"frequency_cm-1": 120, "symmetry": "B2 (∥ b)", "relative_intensity": 0, "raman_active": true, "kinetic_energy": "F 89%", "motion": "shifts HF groups"}, {"frequency_cm-1": 120, "symmetry": "B3 (∥ a)", "relative_intensity": 0, "raman_active": true, "kinetic_energy": "F 84%"}, {"frequency_cm-1": 121, "symmetry": "A", "relative_intensity": null, "raman_active": true, "kinetic_energy": "F 85%"}, {"frequency_cm-1": 122, "symmetry": "B2 (∥ b)", "relative_intensity": 0, "raman_active": true, "kinetic_energy": "F 85%"}, {"frequency_cm-1": 125, "symmetry": "B1 (∥ c)", "relative_intensity": 0, "raman_active": true, "kinetic_energy": "F 94%", "motion": "shifts HF groups"}, {"frequency_cm-1": 126, "symmetry": "B3 (∥ a)", "relative_intensity": 0, "raman_active": true, "kinetic_energy": "F 87%", "motion": "shifts HF groups"}, {"frequency_cm-1": 130, "symmetry": "B2 (∥ b)", "relative_intensity": 0, "raman_active": true, "kinetic_energy": "F 93%"}, {"frequency_cm-1": 132, "symmetry": "B3 (∥ a)", "relative_intensity": 0, "raman_active": true, "kinetic_energy": "F 88%"}, {"frequency_cm-1": 134, "symmetry": "B1 (∥ c)", "relative_intensity": 0, "raman_active": true, "kinetic_energy": "F 86%"}, {"frequency_cm-1": 134, "symmetry": "A", "relative_intensity": null, "raman_active": true, "kinetic_energy": "F 86%"}, {"frequency_cm-1": 137, "symmetry": "B1 (∥ c)", "relative_intensity": 0, "raman_active": true, "kinetic_energy": "F 95%", "motion": "shifts HF groups"}, {"frequency_cm-1": 139, "symmetry": "B2 (∥ b)", "relative_intensity": 0, "raman_active": true, "kinetic_energy": "F 91%", "motion": "shifts HF groups"}, {"frequency_cm-1": 147, "symmetry": "A", "relative_intensity": null, "raman_active": true, "kinetic_energy": "F 97%", "motion": "shifts HF groups"}, {"frequency_cm-1": 149, "symmetry": "B3 (∥ a)", "relative_intensity": 0, "raman_active": true, "kinetic_energy": "F 92%", "motion": "shifts HF groups"}, {"frequency_cm-1": 368, "symmetry": "B1 (∥ c)", "relative_intensity": 0, "raman_active": true, "kinetic_energy": "F 95%", "motion": "shifts HF groups"}, {"frequency_cm-1": 368, "symmetry": "A", "relative_intensity": null, "raman_active": true, "kinetic_energy": "F 95%", "motion": "shifts HF groups"}, {"frequency_cm-1": 368, "symmetry": "B3 (∥ a)", "relative_intensity": 0, "raman_active": true, "kinetic_energy": "F 95%", "motion": "shifts HF groups"}, {"frequency_cm-1": 368, "symmetry": "B2 (∥ b)", "relative_intensity": 0, "raman_active": true, "kinetic_energy": "F 95%", "motion": "shifts HF groups"}, {"frequency_cm-1": 378, "symmetry": "A", "relative_intensity": null, "raman_active": true, "kinetic_energy": "F 95%", "motion": "shifts HF groups"}, {"frequency_cm-1": 379, "symmetry": "B3 (∥ a)", "relative_intensity": 0, "raman_active": true, "kinetic_energy": "F 95%", "motion": "shifts HF groups"}, {"frequency_cm-1": 379, "symmetry": "B1 (∥ c)", "relative_intensity": 0, "raman_active": true, "kinetic_energy": "F 95%", "motion": "shifts HF groups"}, {"frequency_cm-1": 382, "symmetry": "B2 (∥ b)", "relative_intensity": 0, "raman_active": true, "kinetic_energy": "F 95%", "motion": "shifts HF groups"}, {"frequency_cm-1": 472, "symmetry": "A", "relative_intensity": null, "raman_active": true, "kinetic_energy": "F 94%"}, {"frequency_cm-1": 485, "symmetry": "B1 (∥ c)", "relative_intensity": 5, "raman_active": true, "kinetic_energy": "F 95%"}, {"frequency_cm-1": 486, "symmetry": "B3 (∥ a)", "relative_intensity": 0, "raman_active": true, "kinetic_energy": "F 95%"}, {"frequency_cm-1": 496, "symmetry": "B2 (∥ b)", "relative_intensity": 5, "raman_active": true, "kinetic_energy": "F 95%"}, {"frequency_cm-1": 498, "symmetry": "A", "relative_intensity": null, "raman_active": true, "kinetic_energy": "F 95%"}, {"frequency_cm-1": 505, "symmetry": "B1 (∥ c)", "relative_intensity": 0, "raman_active": true, "kinetic_energy": "F 95%"}, {"frequency_cm-1": 507, "symmetry": "B3 (∥ a)", "relative_intensity": 4, "raman_active": true, "kinetic_energy": "F 95%"}, {"frequency_cm-1": 508, "symmetry": "B2 (∥ b)", "relative_intensity": 0, "raman_active": true, "kinetic_energy": "F 95%"}, {"frequency_cm-1": 999, "symmetry": "B2 (∥ b)", "relative_intensity": 4, "raman_active": true, "kinetic_energy": "H 97%", "motion": "turns HF groups"}, {"frequency_cm-1": 1000, "symmetry": "B1 (∥ c)", "relative_intensity": 0, "raman_active": true, "kinetic_energy": "H 97%", "motion": "turns HF groups"}, {"frequency_cm-1": 1001, "symmetry": "A", "relative_intensity": null, "raman_active": true, "kinetic_energy": "H 97%", "motion": "turns HF groups"}, {"frequency_cm-1": 1002, "symmetry": "B3 (∥ a)", "relative_intensity": 3, "raman_active": true, "kinetic_energy": "H 97%", "motion": "turns HF groups"}, {"frequency_cm-1": 1031, "symmetry": "A", "relative_intensity": null, "raman_active": true, "kinetic_energy": "H 97%", "motion": "turns HF groups"}, {"frequency_cm-1": 1032, "symmetry": "B1 (∥ c)", "relative_intensity": 5, "raman_active": true, "kinetic_energy": "H 97%", "motion": "turns HF groups"}, {"frequency_cm-1": 1037, "symmetry": "B3 (∥ a)", "relative_intensity": 1, "raman_active": true, "kinetic_energy": "H 97%", "motion": "turns HF groups"}, {"frequency_cm-1": 1039, "symmetry": "B2 (∥ b)", "relative_intensity": 3, "raman_active": true, "kinetic_energy": "H 97%", "motion": "turns HF groups"}, {"frequency_cm-1": 1045, "symmetry": "B2 (∥ b)", "relative_intensity": 0, "raman_active": true, "kinetic_energy": "H 98%", "motion": "turns HF groups"}, {"frequency_cm-1": 1046, "symmetry": "A", "relative_intensity": null, "raman_active": true, "kinetic_energy": "H 98%", "motion": "turns HF groups"}, {"frequency_cm-1": 1046, "symmetry": "B1 (∥ c)", "relative_intensity": 1, "raman_active": true, "kinetic_energy": "H 98%", "motion": "turns HF groups"}, {"frequency_cm-1": 1047, "symmetry": "B3 (∥ a)", "relative_intensity": 0, "raman_active": true, "kinetic_energy": "H 98%", "motion": "turns HF groups"}, {"frequency_cm-1": 1063, "symmetry": "B2 (∥ b)", "relative_intensity": 0, "raman_active": true, "kinetic_energy": "H 97%", "motion": "turns HF groups"}, {"frequency_cm-1": 1064, "symmetry": "B1 (∥ c)", "relative_intensity": 0, "raman_active": true, "kinetic_energy": "H 97%", "motion": "turns HF groups"}, {"frequency_cm-1": 1064, "symmetry": "A", "relative_intensity": null, "raman_active": true, "kinetic_energy": "H 97%", "motion": "turns HF groups"}, {"frequency_cm-1": 1066, "symmetry": "B3 (∥ a)", "relative_intensity": 2, "raman_active": true, "kinetic_energy": "H 97%", "motion": "turns HF groups"}, {"frequency_cm-1": 1082, "symmetry": "A", "relative_intensity": null, "raman_active": true, "kinetic_energy": "H 97%", "motion": "turns HF groups"}, {"frequency_cm-1": 1083, "symmetry": "B3 (∥ a)", "relative_intensity": 1, "raman_active": true, "kinetic_energy": "H 97%", "motion": "turns HF groups"}, {"frequency_cm-1": 1087, "symmetry": "B1 (∥ c)", "relative_intensity": 0, "raman_active": true, "kinetic_energy": "H 97%", "motion": "turns HF groups"}, {"frequency_cm-1": 1087, "symmetry": "B2 (∥ b)", "relative_intensity": 0, "raman_active": true, "kinetic_energy": "H 97%", "motion": "turns HF groups"}, {"frequency_cm-1": 1114, "symmetry": "B1 (∥ c)", "relative_intensity": 1, "raman_active": true, "kinetic_energy": "H 97%", "motion": "turns HF groups"}, {"frequency_cm-1": 1117, "symmetry": "B3 (∥ a)", "relative_intensity": 0, "raman_active": true, "kinetic_energy": "H 97%", "motion": "turns HF groups"}, {"frequency_cm-1": 1117, "symmetry": "A", "relative_intensity": null, "raman_active": true, "kinetic_energy": "H 97%", "motion": "turns HF groups"}, {"frequency_cm-1": 1122, "symmetry": "B2 (∥ b)", "relative_intensity": 0, "raman_active": true, "kinetic_energy": "H 97%", "motion": "turns HF groups"}, {"frequency_cm-1": 1129, "symmetry": "A", "relative_intensity": null, "raman_active": true, "kinetic_energy": "H 98%", "motion": "turns HF groups"}, {"frequency_cm-1": 1130, "symmetry": "B2 (∥ b)", "relative_intensity": 0, "raman_active": true, "kinetic_energy": "H 98%", "motion": "turns HF groups"}, {"frequency_cm-1": 1133, "symmetry": "B3 (∥ a)", "relative_intensity": 0, "raman_active": true, "kinetic_energy": "H 98%", "motion": "turns HF groups"}, {"frequency_cm-1": 1138, "symmetry": "B1 (∥ c)", "relative_intensity": 1, "raman_active": true, "kinetic_energy": "H 97%", "motion": "turns HF groups"}, {"frequency_cm-1": 1181, "symmetry": "B1 (∥ c)", "relative_intensity": 1, "raman_active": true, "kinetic_energy": "H 98%", "motion": "turns HF groups"}, {"frequency_cm-1": 1183, "symmetry": "A", "relative_intensity": null, "raman_active": true, "kinetic_energy": "H 98%", "motion": "turns HF groups"}, {"frequency_cm-1": 1184, "symmetry": "B2 (∥ b)", "relative_intensity": 4, "raman_active": true, "kinetic_energy": "H 98%", "motion": "turns HF groups"}, {"frequency_cm-1": 1184, "symmetry": "B3 (∥ a)", "relative_intensity": 0, "raman_active": true, "kinetic_energy": "H 98%", "motion": "turns HF groups"}, {"frequency_cm-1": 2191, "symmetry": "A", "relative_intensity": null, "raman_active": true, "kinetic_energy": "H 92%", "motion": "stretches H–F"}, {"frequency_cm-1": 2212, "symmetry": "B3 (∥ a)", "relative_intensity": 30, "raman_active": true, "kinetic_energy": "H 93%", "motion": "stretches H–F"}, {"frequency_cm-1": 2220, "symmetry": "B1 (∥ c)", "relative_intensity": 72, "raman_active": true, "kinetic_energy": "H 93%", "motion": "stretches H–F"}, {"frequency_cm-1": 2254, "symmetry": "A", "relative_intensity": null, "raman_active": true, "kinetic_energy": "H 93%", "motion": "stretches H–F"}, {"frequency_cm-1": 2262, "symmetry": "B2 (∥ b)", "relative_intensity": 100, "raman_active": true, "kinetic_energy": "H 93%", "motion": "stretches H–F"}, {"frequency_cm-1": 2281, "symmetry": "B2 (∥ b)", "relative_intensity": 2, "raman_active": true, "kinetic_energy": "H 93%", "motion": "stretches H–F"}, {"frequency_cm-1": 2287, "symmetry": "B3 (∥ a)", "relative_intensity": 68, "raman_active": true, "kinetic_energy": "H 93%", "motion": "stretches H–F"}, {"frequency_cm-1": 2288, "symmetry": "B1 (∥ c)", "relative_intensity": 0, "raman_active": true, "kinetic_energy": "H 93%", "motion": "stretches H–F"}, {"frequency_cm-1": 2670, "symmetry": "A", "relative_intensity": null, "raman_active": true, "kinetic_energy": "H 95%", "motion": "stretches H–F"}, {"frequency_cm-1": 2683, "symmetry": "A", "relative_intensity": null, "raman_active": true, "kinetic_energy": "H 95%", "motion": "stretches H–F"}, {"frequency_cm-1": 2683, "symmetry": "B1 (∥ c)", "relative_intensity": 25, "raman_active": true, "kinetic_energy": "H 95%", "motion": "stretches H–F"}, {"frequency_cm-1": 2684, "symmetry": "B2 (∥ b)", "relative_intensity": 8, "raman_active": true, "kinetic_energy": "H 95%", "motion": "stretches H–F"}, {"frequency_cm-1": 2691, "symmetry": "B1 (∥ c)", "relative_intensity": 0, "raman_active": true, "kinetic_energy": "H 95%", "motion": "stretches H–F"}, {"frequency_cm-1": 2695, "symmetry": "B3 (∥ a)", "relative_intensity": 0, "raman_active": true, "kinetic_energy": "H 95%", "motion": "stretches H–F"}, {"frequency_cm-1": 2717, "symmetry": "B2 (∥ b)", "relative_intensity": 0, "raman_active": true, "kinetic_energy": "H 95%", "motion": "stretches H–F"}, {"frequency_cm-1": 2723, "symmetry": "B3 (∥ a)", "relative_intensity": 1, "raman_active": true, "kinetic_energy": "H 95%", "motion": "stretches H–F"}]}, "structure": {"cell": {"a": 7.399, "b": 9.014, "c": 11.399}, "sites": [["Cs", "4a", 0.0182, 0.1446, 0.3898], ["Cs", "4a", 0.0228, 0.2159, 0.8407], ["H", "4a", 0.0229, 0.235, 0.1158], ["H", "4a", 0.038, 0.4105, 0.5589], ["H", "4a", 0.2034, 0.4795, 0.3811], ["H", "4a", 0.2122, 0.0036, 0.1281], ["F", "4a", 0.0643, 0.8725, 0.8896], ["F", "4a", 0.077, 0.8086, 0.4005], ["F", "4a", 0.1587, 0.1446, 0.1373], ["F", "4a", 0.1724, 0.4624, 0.4972], ["F", "4a", 0.236, 0.0993, 0.6257], ["F", "4a", 0.236, 0.4888, 0.2963]], "relaxed_in": "r²SCAN", "starting_structure": "a calculated one from the Materials Project"}, "ground_state": {"method": "r²SCAN", "program": "dft", "energy_above_hull_meV_per_atom": 0, "magnetic_order": "none"}, "notes_on_the_results": {"notes": ["The Born charges, as means over directions and each element's atoms, are 1.29 for Cs, 0.86 for H and −1.00 for F. A line's dipole needn't follow from the mean Born charges, since their principal values run from 0.33 to 1.86 for H and from −1.84 to −0.64 for F.", "The lowest vibration at Γ, at 21 cm⁻¹, is too near zero to tell whether the crystal would distort.", "A proton lies in a short hydrogen bond, which harmonic vibrations describe poorly."]}, "run_times": {"this_property": ["r²SCAN DFPT Γ-point phonons, permittivity and Born charges with their ground state (48 atoms, 18 k-points): 54 min on 16 vCPUs (Intel Xeon)."]}}